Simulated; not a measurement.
{"formula": "YWN3", "space_group": "P2_1/m", "property": "effective masses", "method": {"name": "r²SCAN without spin–orbit coupling or phonons, as the bare bands' conductivity masses, averaged over each edge's carriers at 300 K", "program": "The DFT code and BoltzTraP2 26.3.1", "known_error": "In our tests against HSE06 with spin–orbit coupling, r²SCAN's mean masses were 8% off for the electrons of 12 semiconductors and 13% off for the holes of nine, which were mostly too light."}, "notes": ["A carrier's mass is the harmonic mean over directions.", "The distance to the next band is the least at one k-point, among the states within 0.1 eV of the edge.", "The remaining notes are on the crystal's structure and ground state.", "The gap in r²SCAN is typically 20 to 30% too narrow, by our tests."], "caution": "The crystal's structure or ground state is in some doubt; see the notes after the results.", "values": {"electron_mass_mₑ": 0.66, "electron_masses_by_direction_mₑ": {"along b": 0.44, "at 32° from c": 0.74, "at 32° from the normal to the bc plane": 1.1}, "electron_density_of_states_mass_mₑ": 0.69, "effective_density_of_conduction_states_at_300_K_per_cm3": 1.4e+19, "conduction_bottom_at": "Γ", "distance_to_the_next_conduction_band_eV": 0.78, "hole_mass_mₑ": 1.1, "hole_masses_by_direction_mₑ": {"at 5° from a": 0.84, "along b": 1.1, "at 5° from the normal to the ab plane": 1.7}, "hole_density_of_states_mass_mₑ": 2.6, "effective_density_of_valence_states_at_300_K_per_cm3": 1e+20, "valence_top_at": "Γ", "distance_to_the_next_valence_band_eV": 0.49}, "structure": {"cell": {"a": 5.714, "b": 3.633, "c": 7.924, "beta": 108.28}, "sites": [["Y", "2e", 0.2015, 0.25, 0.3998], ["W", "2e", 0.3847, 0.25, 0.8197], ["N", "2e", 0.0728, 0.25, 0.6539], ["N", "2e", 0.5612, 0.25, 0.6637], ["N", "2e", 0.6324, 0.25, 0.0904]], "relaxed_in": "r²SCAN", "starting_structure": "a calculated one from the Materials Project"}, "ground_state": {"method": "r²SCAN", "program": "dft", "energy_above_hull_meV_per_atom": 36, "magnetic_order": "none"}, "notes_on_the_results": {"notes": ["The remaining notes are on the crystal's structure and ground state.", "The crystal lies 36 meV per atom above another structure of this formula, one from our own calculations in space group Pnma."]}, "run_times": {"this_property": ["r²SCAN single point with band energies (10 atoms, 60 k-points, bands at 104 k-points): 14 s on 4 vCPUs (AMD EPYC).", "r²SCAN single point with band energies, 4 runs (10 atoms, 60 k-points): from 7 s (bands at 261 k-points) to 23 s (bands at 320 k-points) on 16 vCPUs, summing to 47 s.", "BoltzTraP2, band interpolation and Boltzmann transport (10 atoms, 3 bands, 629 irreducible k-points): 7 s on 4 vCPUs (Intel Xeon).", "Together these used 14 vCPU-minutes."]}}